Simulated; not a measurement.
{"formula": "Sr3InO", "space_group": "Pm-3m", "property": "electron–phonon coupling and superconductivity", "method": {"name": "An attempt at harmonic phonons and their coupling to the electrons by linear response in r²SCAN, without spin–orbit coupling, and then at the isotropic Eliashberg equations, with an assumed μ* of 0.13, the conventional value (arXiv:cond-mat/9604124), which we take at the phonons' root mean square energy", "program": "dft", "known_error": "In our tests on 39 superconductors it gave 0.3 to 5.5 times the measured transition temperature, and typically 1.3 times, on 20 its λ was typically 1.5 times the value inferred from experiment, and a few metals that hardly superconduct, or don't, got transitions of up to 12 K."}, "notes": ["The second relaxation and the linear response have no dispersion forces.", "The remaining notes are on the crystal's structure and ground state.", "r²SCAN+rVV10 can give a metal moments that are too large, or that the real one lacks, and can choose the wrong order."], "caution": "Some of these results are doubtful; see the notes after them.", "structure": {"cell": {"a": 5.178}, "sites": [["Sr", "3c", 0, 0.5, 0.5], ["In", "1a", 0, 0, 0], ["O", "1b", 0.5, 0.5, 0.5]], "relaxed_in": "r²SCAN+rVV10", "starting_structure": "a calculated one, made by putting other elements into a structure from the Materials Project or the Crystallography Open Database and relaxing it with the learned potential PET-OMat"}, "values": {"electron_phonon_coupling_lambda": null, "superconducting_temperature_K": null}, "ground_state": {"method": "r²SCAN+rVV10", "program": "dft", "energy_above_hull_meV_per_atom": 0, "magnetic_order": "antiferromagnetic"}, "notes_on_the_results": {"notes": ["No value is given. The ground state has moments, which a run in PBEsol didn't keep, and this calculation is of the crystal without them.", "The run's numbers follow all the same. They may be far off.", "The DFT code relaxed the crystal again in r²SCAN, where its volume is 1.4% larger. Linear response gave its harmonic phonons and their coupling to the electrons, on a mesh that stands for a supercell 16 Å wide. The electrons' smearing of 0.4 eV, with which the phonons were calculated, can hide a weak charge-density wave. For the sums over the Fermi surface, the phonons and their coupling were interpolated onto a much denser mesh.", "Coupling: λ = 0.43, with 0.88 states per eV per atom at r²SCAN's Fermi level. The density of states is averaged over much less than 0.1 eV, and a mean over that range differs from it. The phonons that couple have a logarithmic mean of 8.8 meV and a root mean square of 12.4 meV, so λ⟨ω²⟩ = 66 meV². That product goes inversely as the mass of the atoms that move, so it weighs light atoms most, and compares the strength of scattering only between crystals of like masses. The highest phonon is 36.8 meV.", "Phonons under 9.3 meV give half of λ. By wavevector, the 37% of the zone that couples most strongly gives half. The three lowest of the 15 branches give 42%. By the atoms that move, Sr gives 0.27, In gives 0.13 and O gives 0.02.", "Transition: the isotropic Eliashberg equations give 0.26 K with an assumed repulsion of μ* = 0.13 at the phonons' root mean square energy, 0.54 K with 0.10 and 0.10 K with 0.16. McMillan's formula gives 0.30 K, and Allen and Dynes's 0.31 K.", "The anisotropic equations, which let the gap vary over the Fermi surface as it can in a clean crystal, and follow the density of states away from the Fermi level, give 0.31 K. At a quarter of that temperature, the middle 90% of the states at the Fermi level have gaps of 0.038 to 0.061 meV, a spread of 52% of their mean. With a transition under 1 K, that spread is unsure, and isn't among the values.", "The coupling makes the electrons 1 + λ = 1.43 times as heavy, and with that their heat capacity over the temperature is γ = 14.85 mJ/(mol K²) per formula unit. The bands alone give a plasma energy of E = 3.1 eV and a Fermi speed of v = 0.34 × 10⁶ m/s, in the mean over directions. Without defects, the London penetration depth is then ħc√(1 + λ)/E = 76 nm. Mitrović's fit gives a superconducting gap of Δ = 0.0389 meV for the isotropic transition, and so a coherence length of ħv/(πΔ(1 + λ)) = 1280 nm.", "With an eighth of the points on the mesh for the Fermi surface, λ comes out 2% lower, and the transition within 0.1 K. The full mesh's density of states is within 3% of the converged one. The phonons' own mesh wasn't refined. The phonons were calculated directly at none of the wavevectors that would double the primitive cell, so an instability there could be missed.", "The remaining notes are on the crystal's structure and ground state.", "In its magnetic order, a distortion strains the crystal by up to 1.6% and shifts atoms by up to 0.01 Å, which is averaged out in the structure that is given."]}, "run_times": {"this_property": ["r²SCAN single point, 2 runs (5 atoms): 6 s (5×5×5 k-mesh) and 9 s (686 k-points) on 4 vCPUs (Intel Xeon).", "r²SCAN relaxation (5 atoms, 7×7×7 k-mesh, 4 steps): 14 s on 4 vCPUs (Intel Xeon).", "r²SCAN DFPT electron–phonon coupling with its ground state, Boltzmann resistivity and Eliashberg equations (5 atoms, 6×6×6 k-mesh, 3×3×3 q-mesh, 16×16×16 fine k- and q-mesh): 5.6 min on 16 vCPUs (Intel Xeon).", "Together these used 92 vCPU-minutes."]}}